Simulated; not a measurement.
{"formula": "EuCu5", "space_group": "P6/mmm", "property": "phonon-limited electrical resistivity", "method": {"name": "Harmonic phonons and their coupling to each spin's electrons by linear response in PBEsol, without spin–orbit coupling, and then the Boltzmann equation with the spins held in the ground state's order, whose result our own script scales to the converged plasma energies", "program": "dft", "known_error": "It leaves out magnons and disorder of the spins, and in our tests it gave 0.24 to 0.79 times the measured resistivities of seven magnets that are ordered at 300 K, and Fe's current a polarisation of 21%, against 77% measured in a film (arXiv:2412.20531), but no crystal in those tests has f electrons among its bands."}, "notes": ["The mesh of phonons stands for a supercell 12 Å wide.", "The resistivity that is given without an axis is the inverse of the conductivity's mean over directions, any mean free path is a mean too, and each plasma energy a root mean square.", "Magnons and disorder of the spins are left out. They add to the resistivity and mix the two spins' currents, the more so the nearer the ordering temperature is, which isn't calculated here. PBEsol treats the f electrons of Eu as ordinary band electrons, which is wrong where they are nearly localised.", "A magnet's phonons are interpolated plainly, with no correction from the mesh for the Fermi surface, which can put λ a fifth or more off.", "These numbers are for spins that are held in order, which can itself make directions differ. If the real crystal orders only below 300 K, or not at all, then at 300 K its current isn't polarised, and any disordered moments may scatter more than the phonons do.", "It's in PBEsol since we don't run r²SCAN's linear response on magnets.", "The remaining notes are on the crystal's structure and ground state.", "r²SCAN puts Eu's filled 4f levels too high, which narrows the gap of a compound of divalent Eu or closes it, and its volume can be 5% too small. It also binds trivalent Eu too weakly, by about 0.6 eV for each Eu atom beyond its usual error, in our test against measurement.", "r²SCAN can choose the wrong magnetic order in a metal."], "caution": "Some of these results are doubtful; see the notes after them.", "structure": {"cell": {"a": 5.113, "c": 4.014}, "sites": [["Eu", "1a", 0, 0, 0], ["Cu", "2c", "1/3", "2/3", 0], ["Cu", "3g", 0.5, 0, 0.5]], "relaxed_in": "r²SCAN", "starting_structure": "a calculated one from the Materials Project"}, "values": {"resistivity_300K_microohm_cm": 11, "resistivity_by_axis_300K_microohm_cm": {"a": 18, "c": 6.6}, "current_weighted_mean_free_path_300K_nm": 11, "currents_spin_polarisation_towards_the_majority_percent": 8, "largest_size_of_that_polarisation_along_any_direction_percent": 15, "carriers_by_spin": {"majority": {"plasma_energy_eV": 2.9, "states_at_fermi_level_per_eV_per_atom": 0.37, "electron_phonon_coupling_lambda": 0.16, "transport_electron_phonon_coupling": 0.18}, "minority": {"plasma_energy_eV": 3.7, "states_at_fermi_level_per_eV_per_atom": 0.25, "electron_phonon_coupling_lambda": 0.32, "transport_electron_phonon_coupling": 0.34}}}, "measured": ["The measured Curie temperature is 57 K (quoted by Matsuda et al., Philosophical Magazine, 2020).", "Measured: resistivity 10 μΩ cm (single crystal, along c, 295 K, current along [0001])."], "ground_state": {"method": "r²SCAN", "program": "dft", "energy_above_hull_meV_per_atom": 0, "magnetic_order": "ferromagnetic"}, "notes_on_the_results": {"notes": ["The values aren't for the structure given, but for the one to which it relaxes again in PBEsol, where its volume is 2.7% smaller. The moments within its atoms' spheres are 2% below the ground state's, and its net moment is 7.05 μB per formula unit, against the ground state's 7.24.", "The current is shared between the spins by Ziman's formula, as if only phonons scattered, and no collision flipped a spin. Its polarisation is then +8% in the mean over directions, and runs from −1% to +15% with the direction.", "Any mean free path isn't scaled to the converged plasma energies, and its convergence wasn't checked. With an eighth of the points on the mesh for the Fermi surface, the resistivity differs by up to 4%. For a spin that carries much of the current, the density of states on the mesh for the Fermi surface is 10% above the converged one, so λ is probably about as much too high. There were 2 runs, in which the phonons' mesh, the k-points and the Fermi surface's mesh stood for supercells of the following widths. At 12, 36 and 80 Å, the Fermi surface wasn't well resolved. The run at 12, 36 and 104 Å gave this result. The phonons' own mesh wasn't refined. The phonons were calculated directly at none of the wavevectors that would double the primitive cell, so an instability there could be missed."]}, "run_times": {"this_property": ["PBEsol single point, 2 runs (6 atoms, spin-polarised): 7 s (150 k-points) and 15 s (1,300 k-points) on 4 vCPUs (AMD EPYC).", "PBEsol relaxation (6 atoms, 576 k-points, spin-polarised, 6 steps): 17 s on 4 vCPUs (AMD EPYC).", "PBEsol DFPT electron–phonon coupling with its ground state and Boltzmann resistivity, 2 runs (6 atoms, 9×9×9 k-mesh, 3×3×3 q-mesh, spin-polarised): 37 min (20×20×20 fine k- and q-mesh) and 68 min (26×26×26 fine k- and q-mesh) on 60 vCPUs.", "Together these used 105 vCPU-hours."]}}